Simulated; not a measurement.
{"formula": "ZrGeO4", "space_group": "I4_1/amd", "property": "effective masses", "method": {"name": "r²SCAN without spin–orbit coupling or phonons, as the bare bands' conductivity masses, averaged over each edge's carriers at 300 K", "program": "The DFT code and BoltzTraP2 26.3.1", "known_error": "In our tests against HSE06 with spin–orbit coupling, r²SCAN's mean masses were 8% off for the electrons of 12 semiconductors and 13% off for the holes of nine, which were mostly too light."}, "notes": ["A carrier's mass is the harmonic mean over directions.", "The distance to the next band is the least at one k-point, among the states within 0.1 eV of the edge.", "The remaining notes are on the crystal's structure and ground state.", "The gap in r²SCAN is typically 20 to 30% too narrow, by our tests."], "caution": "The crystal's structure or ground state is in some doubt; see the notes after the results.", "values": {"electron_mass_mₑ": 0.74, "electron_masses_by_direction_mₑ": {"in the ab plane": 0.96, "along c": 0.51}, "electron_density_of_states_mass_mₑ": 0.73, "effective_density_of_conduction_states_at_300_K_per_cm3": 1.6e+19, "conduction_bottom_at": "Γ", "distance_to_the_next_conduction_band_eV": 0.37, "hole_mass_mₑ": 2.6, "hole_masses_by_direction_mₑ": {"in the ab plane": 2.0, "along c": 5.6}, "hole_density_of_states_mass_mₑ": 4.2, "effective_density_of_valence_states_at_300_K_per_cm3": 2.2e+20, "valence_top_at": "Γ", "distance_to_the_next_valence_band_eV": 0.08}, "structure": {"origin_choice": 2, "cell": {"a": 6.712, "c": 6.276}, "sites": [["Zr", "4a", 0, 0.75, 0.125], ["Ge", "4b", 0, 0.25, 0.375], ["O", "16h", 0, 0.0626, 0.1828]], "relaxed_in": "r²SCAN", "starting_structure": "a calculated one from the Open Quantum Materials Database"}, "ground_state": {"method": "r²SCAN", "program": "dft", "energy_above_hull_meV_per_atom": 20, "magnetic_order": "none"}, "notes_on_the_results": {"notes": ["The remaining notes are on the crystal's structure and ground state.", "The crystal lies 20 meV per atom above another structure of this formula, a measured one (COD 1542115) in space group I4_1/a."]}, "run_times": {"this_property": ["r²SCAN single point with band energies, 3 runs (12 atoms, 4×4×4 k-mesh): from 5 s (bands at 3 k-points) to 6 s (bands at 1 k-point) on 4 vCPUs (AMD EPYC), summing to 17 s.", "r²SCAN single point with band energies, 4 runs (12 atoms, 4×4×4 k-mesh): from 5 s (bands at 320 k-points) to 28 s (bands at 253 k-points) on 16 vCPUs, summing to 51 s.", "BoltzTraP2, band interpolation and Boltzmann transport (12 atoms, 8 bands, 471 irreducible k-points): 25 s on 4 vCPUs (Intel Xeon).", "Together these used 16 vCPU-minutes."]}}